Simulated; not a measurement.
{"formula": "K2ScPuS4", "space_group": "P2/m", "property": "a calculation that gave no result", "of": {"calculation": "an absorption spectrum", "settings": {"gap": "HSE06", "wavelength": 589, "thickness": 500}}, "method": {"name": "an absorption spectrum, for the crystal as relaxed in r²SCAN+rVV10", "program": "dft"}, "notes": ["The remaining notes are on the crystal's structure and ground state.", "A partly filled 5f shell has several states in r²SCAN, and a calculation can end in one that is up to 0.1 eV per atom above the lowest, with another gap and another ranking of the magnetic orders.", "With moments on an open 5f shell, the gap in r²SCAN+rVV10 was typically one to two thirds of HSE06's in our tests, both without spin–orbit coupling, which may narrow them.", "With spin–orbit coupling a gap in r²SCAN+rVV10 is usually too narrow, so it needn't be nearer the real one than the gap without.", "r²SCAN+rVV10 can choose the wrong magnetic order, or give one to a crystal that really has none."], "caution": "The crystal's structure or ground state is in some doubt; see the notes after the results.", "structure": {"cell": {"a": 6.922, "b": 3.962, "c": 7.574, "beta": 107.42}, "sites": [["K", "1a", 0, 0, 0], ["K", "1e", 0.5, 0.5, 0], ["Sc", "1f", 0, 0.5, 0.5], ["Pu", "1g", 0.5, 0, 0.5], ["S", "2m", 0.2175, 0, 0.6964], ["S", "2n", 0.2478, 0.5, 0.2972]], "relaxed_in": "r²SCAN+rVV10", "starting_structure": "a calculated one from the Alexandria database"}, "ground_state": {"method": "r²SCAN+rVV10", "program": "dft", "energy_above_hull_meV_per_atom": 20, "magnetic_order": "antiferromagnetic"}, "notes_on_the_results": {"notes": ["It stopped with an error.", "The remaining notes are on the crystal's structure and ground state.", "The ground state's moments on plutonium are the spins alone, without the orbital moments that spin–orbit coupling brings. The real moments on plutonium, and their order, may be quite different, or they may vanish."]}, "run_times": {"this_calculation": ["The DFT code, check of an input that wasn't run, unfinished: 1 s on 16 vCPUs (Intel Xeon).", "r²SCAN+rVV10 single point with independent-particle optics (16 atoms, 105 k-points, 1 k-point for the optics, 58 empty bands, spin-polarised): 5.9 min on 16 vCPUs (Intel Xeon).", "Together these used 94 vCPU-minutes."]}}